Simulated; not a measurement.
{"formula": "Mg4SnSe6", "space_group": "Cc", "property": "Bader charges", "method": {"name": "r²SCAN+rVV10, with Bader's analysis of the density", "program": "our DFT code", "known_error": "In our tests on over 100 crystals, our DFT code's and VASP's mean charges of an element differed by 0.01 e in the median, and by about 0.3 e at most, in perchlorates, where our DFT code's match a calculation with all the electrons."}, "notes": ["Sites are numbered by element in the order of the structure's list, and are given only where an element's atoms differ by 0.05 e or more.", "A Bader charge is not an oxidation state: in a salt it's usually smaller, and in an alloy it also counts how the atoms share the space.", "Our own script averages the atoms' charges, and gives any maximum of the density on a bond between two like atoms of a non-metal or metalloid to those atoms.", "The values leave out spin–orbit coupling.", "The remaining notes are on the crystal's structure and ground state.", "The gap in r²SCAN+rVV10 is typically 20 to 30% too narrow, by our tests."], "structure": {"cell": {"a": 12.886, "b": 7.339, "c": 13.01, "beta": 108.16}, "sites": [["Mg", "4a", 0, 0.1007, 0], ["Mg", "4a", 0.1253, 0.1031, 0.7897], ["Mg", "4a", 0.152, 0.3814, 0.4848], ["Mg", "4a", 0.3499, 0.1494, 0.1223], ["Sn", "4a", 0.4153, 0.2772, 0.7435], ["Se", "4a", 0.0331, 0.2228, 0.5891], ["Se", "4a", 0.1172, 0.2661, 0.2883], ["Se", "4a", 0.1707, 0.266, 0.9825], ["Se", "4a", 0.3288, 0.0164, 0.8035], ["Se", "4a", 0.345, 0.2156, 0.5418], ["Se", "4a", 0.3928, 0.4018, 0.2919]], "relaxed_in": "r²SCAN+rVV10", "starting_structure": "a calculated one from the Alexandria database"}, "values": {"mean_charges_e": {"Mg": 1.66, "Sn": 1.24, "Se": -1.31}, "charges_of_unlike_sites_e": {"Se1": -1.63, "Se2": -1.15, "Se3": -1.63, "Se4": -1.07, "Se5": -1.25, "Se6": -1.14}, "mean_basin_volumes_Å3": {"Mg": 7.1, "Sn": 20.0, "Se": 40.7}}, "ground_state": {"method": "r²SCAN+rVV10", "program": "our DFT code", "energy_above_hull_meV_per_atom": 100, "magnetic_order": "none"}, "run_times": {"this_property": ["Our DFT code, r²SCAN+rVV10 single point with Bader charges (22 atoms, 64 k-points): 34 s on 16 vCPUs (AMD EPYC)."]}}